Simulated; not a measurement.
{"formula": "BaPbSiS4", "space_group": "P2_1/m", "property": "refractive index and optical absorption", "method": {"name": "r²SCAN with spin–orbit coupling, by independent particles, with the shift that would give HSE06's gap without the coupling, and without excitons, local fields or phonons", "program": "dft", "known_error": "In our tests it missed 15 measured gaps of compounds of Tl, Pb or Bi by 0.4 eV on average, mostly too low, and eight refractive indices were 4% too high."}, "notes": ["Each transition is smeared by 0.1 eV, which limits how well an onset is placed.", "The remaining notes are on the crystal's structure and ground state.", "The gap in r²SCAN+rVV10 is typically 20 to 30% too narrow, by our tests.", "With spin–orbit coupling a gap in r²SCAN+rVV10 is usually too narrow, so it needn't be nearer the real one than the gap without."], "values": {"refractive_index_at_long_wavelengths": 2.47, "electronic_permittivity": 6.12, "refractive_index_at_589_nm": 2.64, "refractive_index_at_589_nm_by_polarisation": {"along b": 2.59, "at 36° from c": 2.66, "at 17° from a": 2.69}, "birefringence_at_long_wavelengths": 0.084, "birefringence_at_589_nm": 0.098, "abbe_number": 11, "onset_of_direct_absorption_at_1_per_μm_eV": 3.14, "onset_above_band_gap_eV": 0.16, "onset_of_direct_absorption_at_10_per_μm_eV": 3.35, "direct_absorption_at_589_nm_per_μm": 0, "efficiency_of_an_ideal_solar_cell_0.5_μm_thick_by_direct_absorption_percent": 3.4}, "structure": {"cell": {"a": 6.553, "b": 6.673, "c": 8.6, "beta": 109.19}, "sites": [["Ba", "2e", 0.2086, 0.25, 0.4233], ["Pb", "2e", 0.274, 0.25, 0.9614], ["Si", "2e", 0.7069, 0.25, 0.7989], ["S", "2e", 0.889, 0.25, 0.054], ["S", "2e", 0.9105, 0.25, 0.6497], ["S", "4f", 0.4996, 0.4982, 0.258]], "relaxed_in": "r²SCAN+rVV10", "starting_structure": "a calculated one from the Alexandria database"}, "ground_state": {"method": "r²SCAN+rVV10", "program": "dft", "energy_above_hull_meV_per_atom": 0, "magnetic_order": "none"}, "notes_on_the_results": {"notes": ["Every transition is moved up by 0.43 eV, which without the coupling would make the least direct gap 3.47 eV, as in HSE06. The coupling narrows r²SCAN's least direct gap by 0.45 eV, to 2.59 eV, which the shift makes 3.02 eV. It narrows r²SCAN's band gap by 0.39 eV, and the same change turns the 3.38 eV in HSE06 into 2.99 eV.", "Some polarisation reaches 1 per μm at 3.09 eV, and at 3.19 eV all of them do, a spread of 0.09 eV. The first polarisation lies at 5° from a and the last nearly perpendicular to the ab plane, 89° apart.", "Up to 10 eV, the mean ε₂, smoothed by 0.1 eV, has peaks of 6.1 at 4.0 eV and 9.5 at 5.6 eV.", "Sunlight (AM1.5G) offers 1.9 mA/cm² above the band gap of 2.99 eV, of which a film 500 nm thick on a mirror, with no reflection at its front, absorbs 1.4. With only the radiative loss of a perfect absorber with that gap, a film's efficiency would be 3.4%.", "Without the coupling, by the same functional and shift, absorption would reach 1 per μm at 3.53 eV, which is 0.15 eV above its band gap of 3.38 eV; the spread between polarisations would be 0.35 eV; the index at 589 nm would be 2.57; the Abbe number would be 14.0; a film's efficiency would be 1.1%."]}, "run_times": {"this_property": ["r²SCAN single point (14 atoms, 24 k-points): 9 s on 4 vCPUs (Intel Xeon).", "r²SCAN single point (14 atoms, 120 k-points): 7 s on 16 vCPUs (AMD EPYC).", "r²SCAN single point with band energies, 2 runs (14 atoms, 24 k-points): 10 s (bands at 87 k-points) and 15 s (bands at 54 k-points) on 16 vCPUs (Intel Xeon).", "r²SCAN single point with band energies (14 atoms, 24 k-points, bands at 23 k-points): 15 s on 4 vCPUs (Intel Xeon).", "HSE06 single point with band energies (14 atoms, 24 k-points, bands at 9 k-points): 13 s on 16 vCPUs (AMD EPYC).", "r²SCAN+SOC single point with band energies (14 atoms, 24 k-points, with a search for the band edges over many further k-points): 14 s on 16 vCPUs (Intel Xeon).", "r²SCAN+SOC single point with independent-particle optics (14 atoms, 30 k-points, 810-point k-mesh for the optics, 254 bands): 5.2 min on 16 vCPUs (AMD EPYC).", "r²SCAN single point with independent-particle optics (14 atoms, 30 k-points, 810-point k-mesh for the optics, 127 bands): 32 s on 16 vCPUs (AMD EPYC).", "r²SCAN single point with independent-particle optics (14 atoms, 60 k-points, 127 bands, k·p interpolation between the k-points): 54 s on 4 vCPUs (Intel Xeon).", "Together these used 1.9 vCPU-hours."]}}